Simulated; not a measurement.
{"material": "Cmcm ZrGe₂(010) on I4/mmm MoSi₂(110)", "family": "joints between two conductors", "design": {"substrate": "MoSi2", "film": "ZrGe2", "fit": 1}, "method": "One abrupt interface between two stoichiometric slabs in vacuum, at 0 K, with the film strained to the substrate. Indices are on the axes of each space group's standard setting. Each crystal was relaxed beforehand in r²SCAN+rVV10 in VASP. The learned potential PET-MAD ranked its faces and endings, and with D3 chose the arrangement, and but for magnetic metals and some other magnets set the film's thinning and inner displacements and each slab's far face, which DFT holds as they are. r²SCAN+rVV10 in our DFT code (PAW, 480 eV, dipole correction) relaxed up to 6 Å on each side of the interface, and the same atoms of each slab alone, for up to three pairs of endings. The values are those of the pair with the highest work of separation less the cost of its two cuts, which is the potential's less what the bare slabs gain in DFT.", "check_against_measurements": {"summary": "The works were compared with published values for 30 pairs. The 6 pairs of solid elements, whose values rest on estimated surface energies, were 0.27 J/m² off (root mean square), but the 24 of a metal on a carbide, nitride or boride, mostly measured as liquid drops and then raised by 28% (the median by which the solid metals' calculated surface energies exceed their liquids' measured surface tensions), were 1.3 J/m² too high on average, and their differences hardly beat predicting none (1.15 against 1.26 J/m²). The work functions of 41 faces, nearly all of elements, were 0.31 eV off, and 0.11 eV too low on average. Works between other compounds, and the distance, are unchecked. About a fifth of the library was added after this comparison: most of its magnets, ordered alloys and semimetals, every crystal of over 24 atoms, and those with Pr, Nd or a noble gas.", "properties": {"work of separation": {"bar": "missed, with an error in a change of 1.18 J/m², against a bar of 0.45 and 1.44 for predicting no change", "least_change_taken_as_resolved": "1.45 J/m²"}, "contact potential": {"bar": "missed, with an error in a change of 0.41 eV, against a bar of 0.30 and 0.82 for predicting no change", "least_change_taken_as_resolved": "0.45 eV"}}}, "warnings": ["Nothing tests how far the two crystals would react in time, or whether this interface could be grown. Other faces, endings or oxygen contents can give very different values."], "substrate": {"formula": "MoSi2", "space_group": "I4/mmm", "lattice_lengths_A": [3.198, 3.198, 7.817], "face": "(110)", "cells_in_the_ending": 1, "outer_planes_before_relaxing": "MoSi₂, MoSi₂ at 2.3 Å", "on_the_relaxed_bare_face": "each element's outermost atom lies at a depth of 0.0 Å for Si and 0.1 Å for Mo", "bare_work_function_eV": 4.18}, "film": {"formula": "ZrGe2", "space_group": "Cmcm", "lattice_lengths_A": [3.81, 15.131, 3.762], "face": "(010)", "cells_in_the_ending": 1, "outer_planes_before_relaxing": "Zr, Ge at 0.7 Å, Ge at 2.5 Å", "on_the_relaxed_bare_face": "each element's outermost atom lies at a depth of 0.0 Å for Ge and 0.1 Å for Zr", "note": "The lattice lengths are the unstrained crystal's, and the bare levels the strained film's.", "bare_work_function_eV": 3.63}, "fit": "6 cells of ZrGe₂(010) on 5 of MoSi₂(110), with [100] along [001], in 88.4 Å² and 162 atoms; the film is strained by +2.6% and +0.2% in the plane and −0.9% along its normal", "values": {"work_of_separation_J_per_m2": 3.28, "shortest_distance_across_A": 2.62, "contact_potential_eV": -0.54}, "standard_errors": {}, "definitions": {"work_of_separation_J_per_m2": "The energy to part the interface into two relaxed slabs, with the film still strained.", "shortest_distance_across_A": "The shortest distance between an atom of the substrate and one of the film.", "contact_potential_eV": "The film's work function less the substrate's, on the bare faces that join."}, "search": ["the learned potential PET-MAD, with D3's dispersion, relaxed 30 placings of 3 pairs of endings, and has a work of separation of 3.22 J/m² for this one", "MoSi₂ ends, before relaxing and in one cell of its face, in MoSi₂, MoSi₂ at 2.3 Å", "ZrGe₂ ends, before relaxing and in one cell of its face, in Zr, Ge at 0.7 Å, Ge at 2.5 Å"], "other_endings": ["in the same DFT with ZrGe₂ ending in Ge, Zr at 0.7 Å, Ge₂ at 2.9 Å, which ranks 0.37 J/m² behind: contact potential +0.11 eV and work of separation 2.81 J/m², with a bare work function of 4.28 eV for ZrGe₂ and Ge–Si nearest across (its joined cell's furthest atom, of Ge, moved 0.50 Å)", "in the same DFT with ZrGe₂ ending in Ge₂, Zr at 2.2 Å, Ge at 2.9 Å, which ranks 0.63 J/m² behind: contact potential +0.94 eV and work of separation 2.62 J/m², with a bare work function of 5.11 eV for ZrGe₂ and Ge–Si nearest across (its joined cell's furthest atom, of Ge, moved 0.25 Å)"], "bonding": "shortest distance across 2.62 Å (Ge–Si, the film's atom first); contacts within 1.17 times their covalent radii and 0.7 Å of both atoms' shortest: Ge–Si 4.5 per nm² at 2.62 Å, Zr–Si 13.6 per nm² at 2.65–2.94 Å, Ge–Mo 5.7 per nm² at 2.74–2.89 Å, Zr–Mo 9.1 per nm² at 3.20–3.31 Å", "structure": {"cell_A": [[-6.767, 3.915, 0.0], [-9.045, -7.829, 0.0], [0.0, 0.0, 40.32]], "symbols": "Mo Si Si Mo Si Si Mo Si Si Mo Si Si Mo Si Si Mo Si Si Mo Si Si Mo Si Si Mo Si Si Mo Si Si Mo Si Si Mo Si Si Mo Si Si Mo Si Si Mo Si Si Mo Si Si Mo Si Si Mo Si Si Mo Si Si Mo Si Si Mo Si Si Mo Si Si Mo Si Si Mo Si Si Mo Si Si Mo Si Si Mo Si Si Mo Si Si Mo Si Si Mo Si Si Ge Ge Zr Ge Ge Zr Ge Ge Zr Ge Ge Zr Ge Ge Zr Ge Ge Zr Ge Ge Zr Ge Ge Zr Ge Ge Zr Ge Ge Zr Ge Ge Zr Ge Ge Zr Ge Ge Zr Ge Ge Zr Ge Ge Zr Ge Ge Zr Ge Ge Zr Ge Ge Zr Ge Ge Zr Ge Ge Zr Ge Ge Zr Ge Ge Zr Ge Ge Zr Ge Ge Zr", "substrate_atoms": 90, "positions_from_the_learned_potential_A": [[-10.16, -1.95, 7.14], [-5.67, -4.55, 7.05], [-7.89, -3.26, 7.05], [-11.29, -3.91, 9.32], [-9.04, -2.6, 9.28], [-11.28, -1.31, 9.28], [-10.16, -1.96, 11.55], [-5.66, -4.56, 11.55], [-7.9, -3.27, 11.55], [-11.29, -3.91, 13.79], [-9.05, -2.6, 13.8], [-11.27, -1.31, 13.8], [-10.15, -1.94, 16.08], [-5.66, -4.56, 16.08], [-7.89, -3.27, 16.09], [-11.3, -3.92, 18.16], [-9.07, -2.66, 18.33], [-11.31, -1.35, 18.33], [-5.64, -1.95, 7.14], [-7.92, -0.64, 7.05], [-10.14, 0.65, 7.05], [-6.78, -3.91, 9.32], [-4.53, -2.6, 9.28], [-6.76, -1.31, 9.28], [-5.65, -1.96, 11.55], [-7.91, -0.65, 11.55], [-10.15, 0.65, 11.55], [-6.78, -3.91, 13.81], [-4.54, -2.61, 13.8], [-6.77, -1.32, 13.8], [-5.66, -1.97, 16.08], [-7.92, -0.65, 16.08], [-10.15, 0.64, 16.09], [-6.83, -4.0, 18.33], [-4.5, -2.57, 18.32], [-6.75, -1.26, 18.33], [-7.89, 1.96, 7.14], [-3.4, -0.64, 7.05], [-5.62, 0.65, 7.05], [-9.03, 0.0, 9.32], [-6.78, 1.31, 9.28], [-2.25, -1.31, 9.28], [-7.9, 1.96, 11.55], [-3.4, -0.65, 11.55], [-5.63, 0.65, 11.55], [-9.03, -0.0, 13.81], [-6.79, 1.31, 13.76], [-2.25, -1.31, 13.76], [-7.9, 1.96, 16.01], [-3.41, -0.63, 15.98], [-5.62, 0.64, 15.99], [-8.98, 0.09, 18.34], [-6.73, 1.32, 18.07], [-2.27, -1.27, 18.07], [-12.42, -5.87, 7.14], [-14.7, -4.55, 7.05], [-10.15, -7.18, 7.05], [-4.51, 0.0, 9.32], [-11.31, -6.52, 9.28], [-13.55, -5.22, 9.28], [-12.43, -5.87, 11.55], [-14.69, -4.56, 11.55], [-1.12, 0.65, 11.55], [-4.52, -0.01, 13.79], [-2.27, 1.31, 13.79], [-13.54, -5.23, 13.79], [-3.38, 1.96, 16.03], [-5.64, 3.27, 16.08], [-1.12, 0.65, 16.08], [-4.51, 0.0, 18.16], [-2.3, 1.32, 18.44], [-4.47, 2.58, 18.45], [-7.91, -5.87, 7.14], [-10.18, -4.55, 7.05], [-12.4, -3.26, 7.05], [-15.81, -3.91, 9.32], [-13.56, -2.6, 9.28], [-9.03, -5.22, 9.28], [-7.91, -5.87, 11.55], [-10.18, -4.56, 11.55], [-12.41, -3.27, 11.55], [-6.77, 3.91, 13.8], [-13.56, -2.6, 13.76], [-9.03, -5.23, 13.76], [-7.92, -5.88, 16.01], [-10.19, -4.56, 15.99], [-12.4, -3.28, 15.99], [-6.77, 3.91, 18.34], [-13.54, -2.65, 18.08], [-9.07, -5.23, 18.08], [-6.21, -2.95, 33.27], [-12.23, -1.64, 33.26], [-7.16, -4.58, 30.98], [-11.29, -0.02, 30.55], [-12.23, -1.64, 28.68], [-6.22, -2.95, 27.98], [-7.91, -1.97, 25.82], [-7.15, -4.58, 25.8], [-12.27, -1.62, 23.66], [-6.17, -2.88, 22.88], [-7.15, -4.56, 21.14], [-7.91, -1.97, 20.73], [-9.59, -0.99, 33.27], [-8.85, -3.6, 33.26], [-10.54, -2.63, 30.98], [-7.91, -1.97, 30.55], [-8.85, -3.6, 28.68], [-9.6, -0.99, 27.98], [-11.29, -0.01, 25.82], [-10.54, -2.62, 25.8], [-8.81, -3.62, 23.66], [-9.64, -1.07, 22.88], [-10.56, -2.65, 20.5], [-11.29, -0.01, 20.73], [-11.48, -4.25, 33.27], [-1.69, 0.97, 33.26], [-3.38, 1.94, 30.98], [-9.79, -5.24, 30.55], [-1.69, 0.97, 28.68], [-11.49, -4.25, 27.98], [-13.18, -3.27, 25.82], [-3.38, 1.94, 25.8], [-1.73, 0.98, 23.65], [-11.43, -4.16, 22.77], [-3.39, 1.94, 21.16], [-13.23, -3.3, 20.62], [-8.1, -6.21, 33.27], [-5.07, 2.93, 33.26], [-6.77, 3.9, 30.98], [-13.18, -3.28, 30.55], [-5.08, 2.92, 28.68], [-8.1, -6.21, 27.98], [-9.79, -5.23, 25.82], [-6.76, 3.9, 25.8], [-5.04, 2.9, 23.65], [-8.12, -6.24, 22.95], [-6.77, 3.9, 21.11], [-9.79, -5.29, 20.62], [-4.32, 0.31, 33.27], [-3.58, -2.29, 33.26], [-5.27, -1.32, 30.98], [-2.64, -0.67, 30.55], [-3.58, -2.3, 28.68], [-4.33, 0.31, 27.98], [-6.02, 1.29, 25.82], [-5.27, -1.32, 25.8], [-3.54, -2.33, 23.66], [-4.39, 0.21, 22.77], [-5.25, -1.28, 20.5], [-6.04, 1.35, 20.61], [-7.71, 2.27, 33.27], [-6.96, -0.33, 33.26], [-8.65, 0.64, 30.98], [-6.02, 1.29, 30.55], [-6.96, -0.34, 28.68], [-7.71, 2.27, 27.98], [-2.63, -0.66, 25.82], [-8.65, 0.64, 25.8], [-7.01, -0.32, 23.66], [-7.7, 2.3, 22.95], [-8.67, 0.62, 21.14], [-2.58, -0.65, 20.61]], "relaxed_positions_A": [[-10.16, -1.95, 7.14], [-5.67, -4.55, 7.05], [-7.89, -3.26, 7.05], [-11.29, -3.91, 9.32], [-9.04, -2.6, 9.28], [-11.28, -1.31, 9.28], [-10.16, -1.96, 11.55], [-5.66, -4.56, 11.55], [-7.9, -3.27, 11.55], [-11.29, -3.9, 13.79], [-9.05, -2.6, 13.81], [-11.28, -1.31, 13.81], [-10.16, -1.94, 16.08], [-5.67, -4.55, 16.11], [-7.89, -3.27, 16.11], [-11.31, -3.93, 18.2], [-9.08, -2.67, 18.36], [-11.32, -1.37, 18.36], [-5.64, -1.95, 7.14], [-7.92, -0.64, 7.05], [-10.14, 0.65, 7.05], [-6.78, -3.91, 9.32], [-4.53, -2.6, 9.28], [-6.76, -1.31, 9.28], [-5.65, -1.96, 11.55], [-7.91, -0.65, 11.55], [-10.15, 0.65, 11.55], [-6.78, -3.92, 13.82], [-4.54, -2.61, 13.81], [-6.77, -1.32, 13.81], [-5.66, -1.97, 16.08], [-7.92, -0.64, 16.11], [-10.14, 0.64, 16.11], [-6.82, -3.98, 18.38], [-4.49, -2.55, 18.36], [-6.74, -1.25, 18.36], [-7.89, 1.96, 7.14], [-3.4, -0.64, 7.05], [-5.62, 0.65, 7.05], [-9.03, 0.0, 9.32], [-6.78, 1.31, 9.28], [-2.25, -1.31, 9.28], [-7.9, 1.96, 11.55], [-3.4, -0.65, 11.55], [-5.63, 0.65, 11.55], [-9.03, 0.0, 13.82], [-6.78, 1.31, 13.79], [-2.25, -1.31, 13.79], [-7.89, 1.96, 16.04], [-3.41, -0.63, 16.03], [-5.61, 0.65, 16.03], [-8.99, 0.07, 18.38], [-6.74, 1.3, 18.14], [-2.28, -1.28, 18.14], [-12.42, -5.87, 7.14], [-14.7, -4.55, 7.05], [-10.15, -7.18, 7.05], [-4.51, 0.0, 9.32], [-11.31, -6.52, 9.28], [-13.55, -5.22, 9.28], [-12.43, -5.87, 11.55], [-14.69, -4.56, 11.55], [-1.12, 0.65, 11.55], [-4.52, -0.01, 13.79], [-2.27, 1.31, 13.81], [-13.54, -5.23, 13.81], [-3.38, 1.96, 16.02], [-5.64, 3.26, 16.12], [-1.13, 0.65, 16.11], [-4.51, 0.01, 18.2], [-2.29, 1.32, 18.48], [-4.48, 2.59, 18.48], [-7.91, -5.87, 7.14], [-10.18, -4.55, 7.05], [-12.4, -3.26, 7.05], [-15.81, -3.91, 9.32], [-13.56, -2.6, 9.28], [-9.03, -5.22, 9.28], [-7.91, -5.87, 11.55], [-10.18, -4.56, 11.55], [-12.41, -3.27, 11.55], [-6.77, 3.91, 13.8], [-13.56, -2.6, 13.79], [-9.03, -5.23, 13.79], [-7.92, -5.88, 16.04], [-10.2, -4.56, 16.03], [-12.41, -3.29, 16.03], [-6.77, 3.91, 18.38], [-13.53, -2.63, 18.15], [-9.07, -5.21, 18.14], [-6.21, -2.94, 33.32], [-12.23, -1.63, 33.3], [-7.16, -4.57, 31.03], [-11.29, -0.01, 30.6], [-12.24, -1.63, 28.73], [-6.22, -2.94, 28.03], [-7.91, -1.96, 25.86], [-7.16, -4.57, 25.85], [-12.27, -1.6, 23.7], [-6.18, -2.88, 22.91], [-7.15, -4.56, 21.18], [-7.91, -1.96, 20.76], [-9.6, -0.98, 33.32], [-8.85, -3.59, 33.3], [-10.54, -2.62, 31.03], [-7.91, -1.97, 30.6], [-8.85, -3.59, 28.73], [-9.6, -0.98, 28.03], [-11.29, -0.0, 25.86], [-10.54, -2.61, 25.85], [-8.8, -3.61, 23.7], [-9.63, -1.05, 22.91], [-10.57, -2.66, 20.52], [-11.29, -0.0, 20.76], [-11.48, -4.24, 33.32], [-1.69, 0.98, 33.3], [-3.39, 1.95, 31.03], [-9.8, -5.23, 30.6], [-1.69, 0.98, 28.73], [-11.49, -4.24, 28.03], [-13.18, -3.27, 25.86], [-3.38, 1.95, 25.85], [-1.73, 1.0, 23.69], [-11.43, -4.15, 22.88], [-3.38, 1.95, 21.29], [-13.23, -3.33, 20.68], [-8.1, -6.2, 33.32], [-5.08, 2.94, 33.3], [-6.77, 3.91, 31.03], [-13.18, -3.27, 30.6], [-5.08, 2.93, 28.73], [-8.11, -6.2, 28.03], [-9.8, -5.22, 25.86], [-6.77, 3.91, 25.85], [-5.04, 2.91, 23.69], [-8.11, -6.22, 23.01], [-6.77, 3.91, 21.14], [-9.82, -5.3, 20.68], [-4.33, 0.32, 33.32], [-3.58, -2.28, 33.3], [-5.27, -1.31, 31.03], [-2.64, -0.66, 30.6], [-3.58, -2.29, 28.73], [-4.33, 0.32, 28.03], [-6.02, 1.3, 25.86], [-5.27, -1.31, 25.85], [-3.54, -2.33, 23.7], [-4.38, 0.23, 22.88], [-5.25, -1.26, 20.52], [-5.99, 1.38, 20.68], [-7.71, 2.28, 33.32], [-6.96, -0.33, 33.3], [-8.66, 0.64, 31.03], [-6.02, 1.3, 30.6], [-6.97, -0.33, 28.73], [-7.71, 2.28, 28.03], [-2.64, -0.66, 25.86], [-8.65, 0.65, 25.85], [-7.02, -0.31, 23.7], [-7.7, 2.3, 23.01], [-8.66, 0.64, 21.19], [-2.59, -0.6, 20.68]], "largest_force_eV_per_A": 0.035}, "run_times": ["structure search with the learned potential PET-MAD and D3 (162 atoms): 246 s on 16 vCPUs (AMD EPYC).", "r²SCAN+rVV10 relaxation of a slab in our DFT code, 7 runs (72 to 162 atoms): 52 to 391 s each on 16 vCPUs (AMD EPYC).", "r²SCAN+rVV10 single point of a slab in our DFT code, 3 runs (162 atoms): 132 to 233 s each on 60 vCPUs (AMD EPYC, Intel Xeon).", "r²SCAN+rVV10 single point of a slab in our DFT code, 4 runs (72 to 90 atoms): 69 to 210 s each on 16 vCPUs (AMD EPYC, Intel Xeon)."]}